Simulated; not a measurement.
{"formula": "Sc6SiAs2Se3", "space_group": "C2/m", "property": "plasma frequency and Fermi velocity", "method": {"name": "r²SCAN", "program": "The DFT code and BoltzTraP2 26.3.1", "known_error": "In our tests on 28 metals, its plasma frequencies missed the measured ones by 13% in the median and were mostly too high, most of all in the magnets Fe and FeSn, at 1.7 and 2.6 times the measured."}, "notes": ["BoltzTraP2 interpolated the bands from 614 irreducible k-points. The sums over the Fermi surface are at 300 K, without spin–orbit coupling. The plasma frequency is Drude's, unscreened. All electrons are taken to have one mean free path λ, which isn't calculated. Correlations that make electrons heavier are left out."], "structure": {"cell": {"a": 16.918, "b": 3.86, "c": 7.772, "beta": 103.74}, "sites": [["Sc", "4i", 0.161, 0, 0.0874], ["Sc", "4i", 0.1695, 0, 0.5758], ["Sc", "4i", 0.4982, 0, 0.7615], ["Si", "2a", 0, 0, 0], ["As", "4i", 0.3332, 0, 0.6664], ["Se", "2c", 0, 0, 0.5], ["Se", "4i", 0.332, 0, 0.1675]], "relaxed_in": "r²SCAN", "starting_structure": "a calculated one from the Alexandria database"}, "values": {"plasma_frequency_eV": 3.99, "rms_fermi_velocity_1e5_m_per_s": 6.27, "resistivity_times_mean_free_path_1e-16_ohm_m2": 20.0, "lowest_plasma_frequency_eV": 3.71, "highest_plasma_frequency_eV": 4.15, "resistivity_times_mean_free_path_along_best_axis_1e-16_ohm_m2": 18.7, "resistivity_times_mean_free_path_along_worst_axis_1e-16_ohm_m2": 22.2}, "ground_state": {"method": "r²SCAN", "program": "dft", "energy_above_hull_meV_per_atom": 6, "magnetic_order": "none"}, "notes_on_the_results": {"notes": ["The plasma frequency is 4.15 eV along b, 4.12 at 20° from [101] and 3.71 at 21° from [10−1], with a root mean square of 3.99. On their own k-mesh, these sums have 0.32 states per eV and atom at the Fermi level.", "The resistivity times λ is 18.7 × 10⁻¹⁶ Ω m² along b, 19.3 at 28° from [101] and 22.2 at 13° from [10−1], with a harmonic mean of 20.0."]}, "run_times": {"this_property": ["r²SCAN single point with band energies, 5 runs (12 atoms, 200 k-points): from 13 s (bands at 86 k-points) to 29 s (bands at 614 k-points) on 16 vCPUs (AMD EPYC), summing to 1.8 min.", "BoltzTraP2, band interpolation and Boltzmann transport, 3 runs (12 atoms, 5 bands): from 5 s (86 irreducible k-points) to 5 s (614 irreducible k-points) on 4 vCPUs (AMD EPYC), summing to 15 s.", "Together these used 30 vCPU-minutes."]}}